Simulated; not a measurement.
{"formula": "VTeSe", "space_group": "P-1", "property": "orbital make-up of the electronic states", "method": {"name": "r²SCAN+rVV10, with Löwdin's projections of the states", "program": "our DFT code", "known_error": "In our tests on 61 crystals, our DFT code and VASP agreed within 0.05 eV on a centre and 1 point on a share nine times in ten, but another choice of orbitals often changes a share by 10 to 60% of itself, and typically moves a centre by 0.1 eV, or by 0.3 for an early metal's d and 0.7 for a metal's p."}, "notes": ["Our DFT code projects the states on free atoms' orbitals, made orthogonal by Löwdin's method, and our own script averages over energy, so counts and shares are approximate.", "A shell's centre is the mean energy of the middle 80% of its filled states, over all its element's atoms, and its marks are the means around their 10% and 90% points. Its count includes its share of the bonds, so a formally empty shell has one too.", "Energies are from the Fermi level, and states are counted down to −17 eV. A shell may have gaps between its marks, so its centre is a mean and needn't be a level. Weight in a distant band can pull a mark far out, and the centre too.", "Densities of states are of both spins, and are converged to about 5%, except beside narrow peaks and in dips. Those at the Fermi level are averaged over about 0.1 eV, so beside a steep edge they take in its tail.", "The rest of the states lies in shells that aren't named, such as most elements' outer s, or in no orbital, as between the atoms. Most metals' empty p shells aren't projected on, so their neighbours' counts and shares take in part of that weight.", "These states are calculated without spin–orbit coupling, which would split Se 4p and Te 5p.", "The remaining notes are on the crystal's structure and ground state.", "Without a U, r²SCAN+rVV10 can turn an insulating sulfide or selenide with moments into a metal, as r²SCAN did GaV₄S₈ in our tests, though most such metals had no gap in HSE06 either.", "r²SCAN+rVV10 can give a metal moments that are too large, or that the real one lacks, and can choose the wrong order."], "caution": "The crystal's structure or ground state is in some doubt; see the notes after the results.", "values": {"filled_shells": {"V 3d": {"electrons_per_atom": 3.8, "centre_eV": -2.07, "lower_mark_eV": -5.0, "upper_mark_eV": -0.5}, "Te 5s": {"electrons_per_atom": 1.9, "centre_eV": -11.24, "lower_mark_eV": -11.8, "upper_mark_eV": -7.8}, "Te 5p": {"electrons_per_atom": 4.2, "centre_eV": -2.81, "lower_mark_eV": -5.0, "upper_mark_eV": -0.9}, "Se 4p": {"electrons_per_atom": 4.5, "centre_eV": -3.25, "lower_mark_eV": -5.0, "upper_mark_eV": -1.3}}, "states_at_the_fermi_level_per_eV_per_atom": 0.32, "mean_states_per_eV_per_atom_in_ranges_from_the_fermi_level": {"−1.5 to 0 eV": 0.65, "−0.3 to 0 eV": 0.33, "0 to 0.3 eV": 0.58, "0 to 1.5 eV": 0.65}, "shares_at_the_fermi_level_percent": {"V 3d": 68, "Se 4p": 16, "Te 5p": 14, "the rest": 2}, "states_at_the_fermi_level_per_eV_per_atom_of_its_element": {"V 3d": 0.65, "Te 5s": 0.004, "Te 5p": 0.13, "Se 4p": 0.15}}, "structure": {"cell": {"a": 6.112, "b": 6.585, "c": 7.014, "alpha": 91.39, "beta": 90.22, "gamma": 92.1}, "sites": [["V", "2i", 0.2352, 0.0012, 0.3825], ["V", "2i", 0.2356, 0.9892, 0.8556], ["Te", "2i", 0.0918, 0.2801, 0.6337], ["Te", "2i", 0.4078, 0.743, 0.118], ["Se", "2i", 0.0976, 0.2246, 0.1314], ["Se", "2i", 0.4114, 0.7751, 0.6203]], "relaxed_in": "r²SCAN+rVV10", "starting_structure": "a calculated one from the Alexandria database"}, "ground_state": {"method": "r²SCAN+rVV10", "program": "our DFT code", "energy_above_hull_meV_per_atom": 116, "magnetic_order": "antiferromagnetic", "kind_of_order_is_decided_in_this_method": false}, "notes_on_the_results": {"notes": ["Within 1.5 eV of the Fermi level the density of states, per eV and atom and averaged over about 0.1 eV, is highest (0.97) at +1.20 eV. It stays above half of that from +0.08 to +1.33 eV. Within 1.5 eV of the Fermi level it is lowest (0.29) at −0.05 eV.", "The remaining notes are on the crystal's structure and ground state.", "The crystal's relaxation began in space group P2_1/c with 12 atoms in the primitive cell, and didn't keep that symmetry.", "Another structure of this formula, one from Alexandria in space group C2/m, lies 39 meV per atom below the crystal.", "The magnetic order is undecided, since the lowest states are too close to rank with confidence.", "Against the structure on which the magnetic orders were first compared, the lowest one's relaxation strains the crystal by up to 2.0% and shifts atoms by up to 0.18 Å."]}, "run_times": {"this_property": ["Our DFT code, r²SCAN+rVV10 single point with density of states (24 atoms, 96 k-points, 490-point k-mesh for the density of states, spin-polarised): 12 min on 16 vCPUs (Intel Xeon)."]}}